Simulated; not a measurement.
{"material": "amorphous Mg₀.₆Al₀.₄O₁.₂ on GaN", "family": "amorphous insulators on GaN and silicon carbide", "design": {"channel": "GaN", "host": "Mg", "guest": "Al", "share": 0.4, "nitrogen": 0}, "what": "one periodic stack of amorphous Mg₀.₆Al₀.₄O₁.₂ and GaN(0001), with two interfaces", "formula": "Al24Ga120Mg36H18N120O81", "method": "Quenched from the melt with the learned potential PET-MAD, and partly relaxed in r²SCAN with the channel's inner planes held. The barriers use this stack's line-up, HSE06 edges for the channel, and dielectric-dependent PBE0 edges for the vibrating glass. The channel is two mirrored halves, whose backs are capped with hydrogen and face each other across a gap.", "check_against_measurements": {"summary": "Barriers for holes were compared with 18 photoemission values from three groups, mostly of simple oxides on GaN. A change of insulator within one group's values was 0.63 eV off, against 1.03 eV for predicting no change, but among the metal oxides alone it was hardly better than predicting no change. Barriers for electrons failed the same check (1.6 eV off, no better than no change), and oxynitrides, the interface's own dipole and the other properties are unchecked.", "properties": {"barrier for holes": {"bar": "missed, with an error in a change of 0.63 eV, where 0.5 was allowed and predicting no change gives 1.03", "least_change_taken_as_resolved": "0.65 eV"}}, "failed": {"barrier for electrons": "an error in a change of 1.63 eV, against a bar of 0.50 and 1.60 for predicting no change"}}, "known_limit": "Against 12 measured cases on GaN and SiC, ten of this method's conduction edges were within about 0.8 eV, as often high as low. MgO's was about 3 eV too low, and that of an oxide of Al and Ti 1.5 eV too high. So a change in the barrier for electrons between insulators was no better than predicting none.", "caveats": ["By our own rule, a cell is partly crystallised if its cations' strongest Bragg peak is over half a perfect crystal's. Glassy ones have 0.15 to 0.4 of it, and some lie between.", "The hybrid's gaps of these glasses can miss those of real films by about 2 eV either way. Silica's is 9.9 eV against a measured 8.9 (Afanas'ev and Stesmans, 2000), and MgO's barriers on GaN are 2.3 eV for holes and 0.1 for electrons, against a measured 1.2 and 2.8 (Supardan and colleagues, 2019)."], "why_null": "On GaN, this method put the conduction edge about 3 eV too low for MgO, and 1.5 eV too high for an oxide of Al and Ti, so it gives no barrier for electrons for insulators like those.", "against_photoemission": "This very pair wasn't compared. In the check's MgO on GaN, the insulator's conduction edge over the channel's valence edge is 2.91 eV below one group's measured value, and the barrier for holes is 1.12 eV above one group's measured value. This design may miss by another amount.", "quench_ps": 13.8, "partly_crystallised": false, "strongest_bragg_peak_of_the_cations": 0.355, "barriers_ev": {"electrons": null, "holes": 1.931}, "r2scan_gap_at_one_k_point_ev": 2.305, "largest_force_left_ev_angstrom": 0.118, "structure_from_learned_potential": {"lattice_angstrom": [[9.567, 5.524, 0.0], [-9.567, 5.524, 0.0], [0.0, 0.0, 46.108]], "sites_fractional": [["Ga", 0.9986, 0.5029, 0.6024], ["Ga", 0.1647, 0.8465, 0.6107], ["Ga", 0.9983, 0.007, 0.6092], ["Ga", 0.169, 0.3426, 0.6095], ["Ga", 0.3373, 0.6669, 0.6073], ["Ga", 0.3311, 0.1704, 0.6104], ["Ga", 0.5006, 0.5003, 0.6064], ["Ga", 0.6668, 0.8366, 0.6083], ["Ga", 0.4932, 0.9976, 0.6086], ["Ga", 0.6619, 0.3305, 0.6079], ["Ga", 0.8339, 0.6743, 0.6116], ["Ga", 0.8264, 0.1638, 0.6085], ["N", 0.1675, 0.6731, 0.5969], ["N", 0.3316, 0.0054, 0.5947], ["N", 0.1666, 0.1736, 0.5955], ["N", 0.3339, 0.5009, 0.5932], ["N", 0.4995, 0.8359, 0.594], ["N", 0.4981, 0.3331, 0.5943], ["N", 0.6678, 0.6691, 0.5946], ["N", 0.8315, 0.0021, 0.5941], ["N", 0.6617, 0.1655, 0.5941], ["N", 0.83, 0.5019, 0.5959], ["N", 0.9987, 0.8391, 0.5949], ["N", 0.9962, 0.3336, 0.5951], ["Ga", 0.1686, 0.6699, 0.5522], ["Ga", 0.3333, 0.0012, 0.5526], ["Ga", 0.167, 0.1672, 0.553], ["Ga", 0.3333, 0.4995, 0.5515], ["Ga", 0.501, 0.8344, 0.552], ["Ga", 0.4989, 0.3324, 0.5521], ["Ga", 0.6674, 0.6674, 0.5524], ["Ga", 0.8333, 0.9998, 0.5522], ["Ga", 0.6658, 0.166, 0.5522], ["Ga", 0.831, 0.5007, 0.5521], ["Ga", 0.9999, 0.8342, 0.5529], ["Ga", 0.9996, 0.3314, 0.5519], ["N", 0.0, 0.5, 0.5383], ["N", 0.1667, 0.8333, 0.5383], ["N", 0.0, 0.0, 0.5383], ["N", 0.1667, 0.3333, 0.5383], ["N", 0.3333, 0.6667, 0.5383], ["N", 0.3333, 0.1667, 0.5383], ["N", 0.5, 0.5, 0.5383], ["N", 0.6667, 0.8333, 0.5383], ["N", 0.5, 0.0, 0.5383], ["N", 0.6667, 0.3333, 0.5383], ["N", 0.8333, 0.6667, 0.5383], ["N", 0.8333, 0.1667, 0.5383], ["Ga", 0.0, 0.5, 0.4959], ["Ga", 0.1667, 0.8333, 0.4959], ["Ga", 0.0, 0.0, 0.4959], ["Ga", 0.1667, 0.3333, 0.4959], ["Ga", 0.3333, 0.6667, 0.4959], ["Ga", 0.3333, 0.1667, 0.4959], ["Ga", 0.5, 0.5, 0.4959], ["Ga", 0.6667, 0.8333, 0.4959], ["Ga", 0.5, 0.0, 0.4959], ["Ga", 0.6667, 0.3333, 0.4959], ["Ga", 0.8333, 0.6667, 0.4959], ["Ga", 0.8333, 0.1667, 0.4959], ["N", 0.1667, 0.6667, 0.482], ["N", 0.3333, 1.0, 0.482], ["N", 0.1667, 0.1667, 0.482], ["N", 0.3333, 0.5, 0.482], ["N", 0.5, 0.8333, 0.482], ["N", 0.5, 0.3333, 0.482], ["N", 0.6667, 0.6667, 0.482], ["N", 0.8333, 1.0, 0.482], ["N", 0.6667, 0.1667, 0.482], ["N", 0.8333, 0.5, 0.482], ["N", 0.0, 0.8333, 0.482], ["N", 1.0, 0.3333, 0.482], ["Ga", 0.1667, 0.6667, 0.4395], ["Ga", 0.3333, 1.0, 0.4395], ["Ga", 0.1667, 0.1667, 0.4395], ["Ga", 0.3333, 0.5, 0.4395], ["Ga", 0.5, 0.8333, 0.4395], ["Ga", 0.5, 0.3333, 0.4395], ["Ga", 0.6667, 0.6667, 0.4395], ["Ga", 0.8333, 1.0, 0.4395], ["Ga", 0.6667, 0.1667, 0.4395], ["Ga", 0.8333, 0.5, 0.4395], ["Ga", 0.0, 0.8333, 0.4395], ["Ga", 1.0, 0.3333, 0.4395], ["N", 0.0, 0.5, 0.4257], ["N", 0.1667, 0.8333, 0.4257], ["N", 0.0, 0.0, 0.4257], ["N", 0.1667, 0.3333, 0.4257], ["N", 0.3333, 0.6667, 0.4257], ["N", 0.3333, 0.1667, 0.4257], ["N", 0.5, 0.5, 0.4257], ["N", 0.6667, 0.8333, 0.4257], ["N", 0.5, 0.0, 0.4257], ["N", 0.6667, 0.3333, 0.4257], ["N", 0.8333, 0.6667, 0.4257], ["N", 0.8333, 0.1667, 0.4257], ["Ga", 0.0, 0.5, 0.3832], ["Ga", 0.1667, 0.8333, 0.3832], ["Ga", 0.0, 0.0, 0.3832], ["Ga", 0.1667, 0.3333, 0.3832], ["Ga", 0.3333, 0.6667, 0.3832], ["Ga", 0.3333, 0.1667, 0.3832], ["Ga", 0.5, 0.5, 0.3832], ["Ga", 0.6667, 0.8333, 0.3832], ["Ga", 0.5, 0.0, 0.3832], ["Ga", 0.6667, 0.3333, 0.3832], ["Ga", 0.8333, 0.6667, 0.3832], ["Ga", 0.8333, 0.1667, 0.3832], ["N", 0.1667, 0.6667, 0.3693], ["N", 0.3333, 1.0, 0.3693], ["N", 0.1667, 0.1667, 0.3693], ["N", 0.3333, 0.5, 0.3693], ["N", 0.5, 0.8333, 0.3693], ["N", 0.5, 0.3333, 0.3693], ["N", 0.6667, 0.6667, 0.3693], ["N", 0.8333, 1.0, 0.3693], ["N", 0.6667, 0.1667, 0.3693], ["N", 0.8333, 0.5, 0.3693], ["N", 0.0, 0.8333, 0.3693], ["N", 1.0, 0.3333, 0.3693], ["H", 0.3333, 1.0, 0.3472], ["H", 0.1667, 0.1667, 0.3472], ["H", 0.3333, 0.5, 0.3472], ["H", 0.5, 0.8333, 0.3472], ["H", 0.6667, 0.6667, 0.3472], ["H", 0.6667, 0.1667, 0.3472], ["H", 0.8333, 0.5, 0.3472], ["H", 0.0, 0.8333, 0.3472], ["H", 1.0, 0.3333, 0.3472], ["Ga", 0.0034, 0.4975, 0.0007], ["Ga", 0.1724, 0.8342, 0.0012], ["Ga", 0.0031, 0.9993, 1.0], ["Ga", 0.1659, 0.3302, 1.0], ["Ga", 0.3342, 0.6612, 0.9985], ["Ga", 0.3359, 0.1663, 0.0002], ["Ga", 0.5045, 0.5006, 0.0012], ["Ga", 0.6686, 0.8302, 0.0011], ["Ga", 0.502, 0.997, 0.0013], ["Ga", 0.6695, 0.3293, 0.9993], ["Ga", 0.8417, 0.6683, 0.9996], ["Ga", 0.8387, 0.1642, 0.0008], ["N", 0.17, 0.6663, 0.0134], ["N", 0.3365, 0.9998, 0.0145], ["N", 0.169, 0.1652, 0.0136], ["N", 0.3345, 0.4972, 0.0139], ["N", 0.4996, 0.8286, 0.0139], ["N", 0.5037, 0.3318, 0.0139], ["N", 0.6741, 0.6662, 0.0142], ["N", 0.836, 0.9973, 0.0144], ["N", 0.6701, 0.1634, 0.0137], ["N", 0.8357, 0.4988, 0.0132], ["N", 0.0056, 0.8335, 0.0141], ["N", 0.001, 0.3314, 0.0149], ["Ga", 0.1675, 0.6666, 0.0562], ["Ga", 0.3338, 0.0003, 0.0567], ["Ga", 0.167, 0.1667, 0.0561], ["Ga", 0.3333, 0.4998, 0.0561], ["Ga", 0.4995, 0.8322, 0.0563], ["Ga", 0.5006, 0.333, 0.0562], ["Ga", 0.6679, 0.6666, 0.0565], ["Ga", 0.8339, 0.9998, 0.0565], ["Ga", 0.6673, 0.1666, 0.0563], ["Ga", 0.8334, 0.4999, 0.056], ["Ga", 0.0005, 0.8333, 0.0564], ["Ga", 0.0003, 0.333, 0.0567], ["N", 0.0, 0.5, 0.0702], ["N", 0.1667, 0.8333, 0.0702], ["N", 0.0, 0.0, 0.0702], ["N", 0.1667, 0.3333, 0.0702], ["N", 0.3333, 0.6667, 0.0702], ["N", 0.3333, 0.1667, 0.0702], ["N", 0.5, 0.5, 0.0702], ["N", 0.6667, 0.8333, 0.0702], ["N", 0.5, 0.0, 0.0702], ["N", 0.6667, 0.3333, 0.0702], ["N", 0.8333, 0.6667, 0.0702], ["N", 0.8333, 0.1667, 0.0702], ["Ga", 0.0, 0.5, 0.1127], ["Ga", 0.1667, 0.8333, 0.1127], ["Ga", 0.0, 0.0, 0.1127], ["Ga", 0.1667, 0.3333, 0.1127], ["Ga", 0.3333, 0.6667, 0.1127], ["Ga", 0.3333, 0.1667, 0.1127], ["Ga", 0.5, 0.5, 0.1127], ["Ga", 0.6667, 0.8333, 0.1127], ["Ga", 0.5, 0.0, 0.1127], ["Ga", 0.6667, 0.3333, 0.1127], ["Ga", 0.8333, 0.6667, 0.1127], ["Ga", 0.8333, 0.1667, 0.1127], ["N", 0.1667, 0.6667, 0.1265], ["N", 0.3333, 1.0, 0.1265], ["N", 0.1667, 0.1667, 0.1265], ["N", 0.3333, 0.5, 0.1265], ["N", 0.5, 0.8333, 0.1265], ["N", 0.5, 0.3333, 0.1265], ["N", 0.6667, 0.6667, 0.1265], ["N", 0.8333, 1.0, 0.1265], ["N", 0.6667, 0.1667, 0.1265], ["N", 0.8333, 0.5, 0.1265], ["N", 0.0, 0.8333, 0.1265], ["N", 1.0, 0.3333, 0.1265], ["Ga", 0.1667, 0.6667, 0.169], ["Ga", 0.3333, 1.0, 0.169], ["Ga", 0.1667, 0.1667, 0.169], ["Ga", 0.3333, 0.5, 0.169], ["Ga", 0.5, 0.8333, 0.169], ["Ga", 0.5, 0.3333, 0.169], ["Ga", 0.6667, 0.6667, 0.169], ["Ga", 0.8333, 1.0, 0.169], ["Ga", 0.6667, 0.1667, 0.169], ["Ga", 0.8333, 0.5, 0.169], ["Ga", 0.0, 0.8333, 0.169], ["Ga", 1.0, 0.3333, 0.169], ["N", 0.0, 0.5, 0.1829], ["N", 0.1667, 0.8333, 0.1829], ["N", 0.0, 0.0, 0.1829], ["N", 0.1667, 0.3333, 0.1829], ["N", 0.3333, 0.6667, 0.1829], ["N", 0.3333, 0.1667, 0.1829], ["N", 0.5, 0.5, 0.1829], ["N", 0.6667, 0.8333, 0.1829], ["N", 0.5, 0.0, 0.1829], ["N", 0.6667, 0.3333, 0.1829], ["N", 0.8333, 0.6667, 0.1829], ["N", 0.8333, 0.1667, 0.1829], ["Ga", 0.0, 0.5, 0.2253], ["Ga", 0.1667, 0.8333, 0.2253], ["Ga", 0.0, 0.0, 0.2253], ["Ga", 0.1667, 0.3333, 0.2253], ["Ga", 0.3333, 0.6667, 0.2253], ["Ga", 0.3333, 0.1667, 0.2253], ["Ga", 0.5, 0.5, 0.2253], ["Ga", 0.6667, 0.8333, 0.2253], ["Ga", 0.5, 0.0, 0.2253], ["Ga", 0.6667, 0.3333, 0.2253], ["Ga", 0.8333, 0.6667, 0.2253], ["Ga", 0.8333, 0.1667, 0.2253], ["N", 0.1667, 0.6667, 0.2392], ["N", 0.3333, 1.0, 0.2392], ["N", 0.1667, 0.1667, 0.2392], ["N", 0.3333, 0.5, 0.2392], ["N", 0.5, 0.8333, 0.2392], ["N", 0.5, 0.3333, 0.2392], ["N", 0.6667, 0.6667, 0.2392], ["N", 0.8333, 1.0, 0.2392], ["N", 0.6667, 0.1667, 0.2392], ["N", 0.8333, 0.5, 0.2392], ["N", 0.0, 0.8333, 0.2392], ["N", 1.0, 0.3333, 0.2392], ["H", 0.3333, 1.0, 0.2613], ["H", 0.1667, 0.1667, 0.2613], ["H", 0.3333, 0.5, 0.2613], ["H", 0.5, 0.8333, 0.2613], ["H", 0.6667, 0.6667, 0.2613], ["H", 0.6667, 0.1667, 0.2613], ["H", 0.8333, 0.5, 0.2613], ["H", 0.0, 0.8333, 0.2613], ["H", 1.0, 0.3333, 0.2613], ["O", 0.5645, 0.0977, 0.8515], ["O", 0.0084, 0.4897, 0.9606], ["Mg", 0.6139, 0.9159, 0.8299], ["O", 0.517, 0.6532, 0.9089], ["Al", 0.6398, 0.1439, 0.6607], ["O", 0.8625, 0.6947, 0.6498], ["O", 0.8547, 0.4201, 0.8543], ["Al", 0.5258, 0.6631, 0.6604], ["Mg", 0.9704, 0.417, 0.8875], ["O", 0.9087, 0.5262, 0.788], ["O", 0.1394, 0.4342, 0.9108], ["O", 0.297, 0.7769, 0.9058], ["Al", 0.0022, 0.3362, 0.9426], ["O", 0.0281, 0.0274, 0.8619], ["O", 0.9355, 0.161, 0.6987], ["Al", 0.2616, 0.5151, 0.6756], ["Al", 0.9466, 0.8788, 0.8852], ["O", 0.0568, 0.5525, 0.7426], ["Mg", 0.1669, 0.3393, 0.8752], ["O", 0.6356, 0.4768, 0.6943], ["Mg", 0.0631, 0.152, 0.7275], ["Al", 0.8443, 0.6453, 0.7798], ["Al", 0.1791, 0.5732, 0.7685], ["O", 0.4376, 0.0028, 0.7959], ["O", 0.6316, 0.9763, 0.9132], ["Mg", 0.4948, 0.0635, 0.7216], ["Mg", 0.1629, 0.6407, 0.9347], ["O", 0.8716, 0.6867, 0.9582], ["Mg", 0.0198, 0.9512, 0.7794], ["Mg", 0.6553, 0.8428, 0.8867], ["Mg", 0.5164, 0.344, 0.944], ["Al", 0.8108, 0.8453, 0.7363], ["Mg", 0.7819, 0.7203, 0.8336], ["O", 0.1831, 0.8895, 0.6497], ["O", 0.9879, 0.5907, 0.9065], ["Mg", 0.4829, 0.7423, 0.7271], ["O", 0.2543, 0.9963, 0.8374], ["O", 0.379, 0.4399, 0.8011], ["O", 0.7857, 0.1368, 0.6473], ["Mg", 0.1328, 0.8897, 0.7262], ["Al", 0.5236, 0.3577, 0.6668], ["Mg", 0.5008, 0.824, 0.9416], ["O", 0.2371, 0.7337, 0.7867], ["Al", 0.3131, 0.4259, 0.735], ["Mg", 0.1151, 0.7484, 0.882], ["Al", 0.9167, 0.0795, 0.8412], ["O", 0.284, 0.2491, 0.8615], ["O", 0.2257, 0.3715, 0.7016], ["O", 0.9613, 0.2364, 0.8615], ["Mg", 0.1089, 0.208, 0.6719], ["Al", 0.5415, 0.5124, 0.8964], ["O", 0.1817, 0.8563, 0.9589], ["Al", 0.3806, 0.1085, 0.7752], ["Mg", 0.8415, 0.485, 0.9376], ["O", 0.455, 0.2344, 0.6976], ["Al", 0.197, 0.3347, 0.7938], ["O", 0.6415, 0.7658, 0.7487], ["O", 0.1692, 0.3767, 0.6483], ["O", 0.6643, 0.136, 0.6982], ["O", 0.4892, 0.7738, 0.8015], ["O", 0.7696, 0.895, 0.8482], ["O", 0.8542, 0.3093, 0.919], ["O", 0.4074, 0.0756, 0.91], ["Mg", 0.4712, 0.96, 0.8873], ["Al", 0.5665, 0.3696, 0.7259], ["Mg", 0.3099, 0.1718, 0.8987], ["O", 0.9911, 0.9777, 0.96], ["O", 0.8374, 0.2581, 0.7497], ["O", 0.6034, 0.5324, 0.8607], ["O", 0.9131, 0.0155, 0.7549], ["O", 0.3417, 0.2035, 0.6505], ["Mg", 0.8188, 0.9872, 0.6706], ["O", 0.6723, 0.3213, 0.9591], ["Al", 0.8704, 0.4348, 0.7521], ["O", 0.5131, 0.5021, 0.6471], ["O", 0.857, 0.1632, 0.9602], ["Mg", 0.1444, 0.81, 0.8143], ["Mg", 0.3566, 0.6546, 0.8866], ["O", 0.0099, 0.724, 0.7012], ["Al", 0.3498, 0.0079, 0.9452], ["O", 0.149, 0.6781, 0.8433], ["O", 0.206, 0.9964, 0.7656], ["O", 0.178, 0.2899, 0.7571], ["Mg", 0.8059, 0.6465, 0.69], ["Mg", 0.0101, 0.8713, 0.669], ["Al", 0.4157, 0.8507, 0.7787], ["O", 0.9099, 0.7307, 0.8655], ["O", 0.4709, 0.8987, 0.7436], ["O", 0.4883, 0.9885, 0.9606], ["O", 0.1854, 0.6189, 0.6848], ["O", 0.0943, 0.1553, 0.8125], ["O", 0.1273, 0.4515, 0.7986], ["Mg", 0.3282, 0.4733, 0.9409], ["Mg", 0.9974, 0.5076, 0.8231], ["O", 0.3037, 0.5135, 0.8565], ["Mg", 0.8267, 0.9838, 0.9418], ["O", 0.6654, 0.826, 0.9613], ["O", 0.4419, 0.6236, 0.6939], ["O", 0.4845, 0.8137, 0.8618], ["O", 0.1502, 0.3342, 0.9605], ["Al", 0.1791, 0.1048, 0.8399], ["O", 0.5119, 0.5063, 0.9615], ["Mg", 0.6881, 0.6762, 0.9408], ["Mg", 0.6869, 0.1555, 0.9375], ["O", 0.3944, 0.3646, 0.9124], ["O", 0.354, 0.159, 0.9602], ["O", 0.8297, 0.8437, 0.6985], ["O", 0.8161, 0.856, 0.91], ["O", 0.313, 0.9526, 0.7015], ["O", 0.9573, 0.7918, 0.8066], ["O", 0.6806, 0.602, 0.7973], ["O", 0.3312, 0.6539, 0.9581], ["Al", 0.8398, 0.2415, 0.71], ["O", 0.9132, 0.7772, 0.7518], ["O", 0.663, 0.8221, 0.6485], ["O", 0.47, 0.4349, 0.7456], ["Mg", 0.8288, 0.1139, 0.774], ["O", 0.9937, 0.0278, 0.6487], ["O", 0.7245, 0.4638, 0.7504], ["O", 0.4842, 0.9934, 0.6491], ["O", 0.369, 0.6594, 0.6462], ["Al", 0.4383, 0.0906, 0.8282], ["Mg", 0.5245, 0.6326, 0.7791], ["Mg", 0.7998, 0.539, 0.878], ["O", 0.3307, 0.5835, 0.7519], ["O", 0.7943, 0.099, 0.816], ["Al", 0.0227, 0.8502, 0.9444], ["Al", 0.0381, 0.5818, 0.7046], ["Mg", 0.771, 0.222, 0.8473], ["Mg", 0.3006, 0.8235, 0.6693], ["Mg", 0.5477, 0.4027, 0.783], ["O", 0.5059, 0.2078, 0.75], ["O", 0.6319, 0.2967, 0.648], ["O", 0.6826, 0.5109, 0.9151], ["O", 0.1407, 0.0582, 0.6994], ["Al", 0.3005, 0.0881, 0.6823], ["O", 0.4377, 0.2255, 0.807], ["Mg", 0.3166, 0.6618, 0.8294], ["O", 0.8856, 0.4168, 0.7043], ["O", 0.0869, 0.9012, 0.9082], ["Mg", 0.4198, 0.4347, 0.8412]]}, "structure_after_r2scan": {"lattice_angstrom": [[9.567, 5.524, 0.0], [-9.567, 5.524, 0.0], [0.0, 0.0, 46.108]], "sites_fractional": [["Ga", 0.9986, 0.5023, 0.6028], ["Ga", 0.1644, 0.8446, 0.61], ["Ga", 0.9985, 0.0066, 0.6093], ["Ga", 0.1691, 0.342, 0.6096], ["Ga", 0.3372, 0.6666, 0.6073], ["Ga", 0.3318, 0.1702, 0.6104], ["Ga", 0.5004, 0.4999, 0.6066], ["Ga", 0.6668, 0.8363, 0.6083], ["Ga", 0.4937, 0.9978, 0.6086], ["Ga", 0.6624, 0.3304, 0.6082], ["Ga", 0.834, 0.6743, 0.6116], ["Ga", 0.8267, 0.1636, 0.6087], ["N", 0.1677, 0.6719, 0.5962], ["N", 0.3322, 0.0054, 0.5946], ["N", 0.1671, 0.1732, 0.5956], ["N", 0.3339, 0.5006, 0.5932], ["N", 0.4996, 0.8359, 0.594], ["N", 0.4988, 0.3332, 0.5943], ["N", 0.6675, 0.6688, 0.5945], ["N", 0.8316, 0.0019, 0.5942], ["N", 0.6623, 0.1658, 0.5941], ["N", 0.8304, 0.5021, 0.5959], ["N", 0.9984, 0.8388, 0.5947], ["N", 0.9964, 0.3332, 0.5951], ["Ga", 0.1685, 0.6695, 0.5523], ["Ga", 0.3335, 0.0015, 0.5527], ["Ga", 0.1671, 0.1673, 0.5532], ["Ga", 0.3334, 0.4994, 0.5517], ["Ga", 0.501, 0.8346, 0.5522], ["Ga", 0.499, 0.3325, 0.5523], ["Ga", 0.6675, 0.6675, 0.5526], ["Ga", 0.8333, 0.9998, 0.5523], ["Ga", 0.6658, 0.166, 0.5523], ["Ga", 0.831, 0.5007, 0.5523], ["Ga", 0.9996, 0.8344, 0.5529], ["Ga", 0.9995, 0.3314, 0.5521], ["N", 0.0, 0.5, 0.5383], ["N", 0.1667, 0.8333, 0.5383], ["N", 0.0, 0.0, 0.5383], ["N", 0.1667, 0.3333, 0.5383], ["N", 0.3333, 0.6667, 0.5383], ["N", 0.3333, 0.1667, 0.5383], ["N", 0.5, 0.5, 0.5383], ["N", 0.6667, 0.8333, 0.5383], ["N", 0.5, 0.0, 0.5383], ["N", 0.6667, 0.3333, 0.5383], ["N", 0.8333, 0.6667, 0.5383], ["N", 0.8333, 0.1667, 0.5383], ["Ga", 0.0, 0.5, 0.4959], ["Ga", 0.1667, 0.8333, 0.4959], ["Ga", 0.0, 0.0, 0.4959], ["Ga", 0.1667, 0.3333, 0.4959], ["Ga", 0.3333, 0.6667, 0.4959], ["Ga", 0.3333, 0.1667, 0.4959], ["Ga", 0.5, 0.5, 0.4959], ["Ga", 0.6667, 0.8333, 0.4959], ["Ga", 0.5, 0.0, 0.4959], ["Ga", 0.6667, 0.3333, 0.4959], ["Ga", 0.8333, 0.6667, 0.4959], ["Ga", 0.8333, 0.1667, 0.4959], ["N", 0.1667, 0.6667, 0.482], ["N", 0.3333, 1.0, 0.482], ["N", 0.1667, 0.1667, 0.482], ["N", 0.3333, 0.5, 0.482], ["N", 0.5, 0.8333, 0.482], ["N", 0.5, 0.3333, 0.482], ["N", 0.6667, 0.6667, 0.482], ["N", 0.8333, 1.0, 0.482], ["N", 0.6667, 0.1667, 0.482], ["N", 0.8333, 0.5, 0.482], ["N", 0.0, 0.8333, 0.482], ["N", 1.0, 0.3333, 0.482], ["Ga", 0.1667, 0.6667, 0.4395], ["Ga", 0.3333, 1.0, 0.4395], ["Ga", 0.1667, 0.1667, 0.4395], ["Ga", 0.3333, 0.5, 0.4395], ["Ga", 0.5, 0.8333, 0.4395], ["Ga", 0.5, 0.3333, 0.4395], ["Ga", 0.6667, 0.6667, 0.4395], ["Ga", 0.8333, 1.0, 0.4395], ["Ga", 0.6667, 0.1667, 0.4395], ["Ga", 0.8333, 0.5, 0.4395], ["Ga", 0.0, 0.8333, 0.4395], ["Ga", 1.0, 0.3333, 0.4395], ["N", 0.0, 0.5, 0.4257], ["N", 0.1667, 0.8333, 0.4257], ["N", 0.0, 0.0, 0.4257], ["N", 0.1667, 0.3333, 0.4257], ["N", 0.3333, 0.6667, 0.4257], ["N", 0.3333, 0.1667, 0.4257], ["N", 0.5, 0.5, 0.4257], ["N", 0.6667, 0.8333, 0.4257], ["N", 0.5, 0.0, 0.4257], ["N", 0.6667, 0.3333, 0.4257], ["N", 0.8333, 0.6667, 0.4257], ["N", 0.8333, 0.1667, 0.4257], ["Ga", 0.0, 0.5, 0.3832], ["Ga", 0.1667, 0.8333, 0.3832], ["Ga", 0.0, 0.0, 0.3832], ["Ga", 0.1667, 0.3333, 0.3832], ["Ga", 0.3333, 0.6667, 0.3832], ["Ga", 0.3333, 0.1667, 0.3832], ["Ga", 0.5, 0.5, 0.3832], ["Ga", 0.6667, 0.8333, 0.3832], ["Ga", 0.5, 0.0, 0.3832], ["Ga", 0.6667, 0.3333, 0.3832], ["Ga", 0.8333, 0.6667, 0.3832], ["Ga", 0.8333, 0.1667, 0.3832], ["N", 0.1667, 0.6667, 0.3693], ["N", 0.3333, 1.0, 0.3693], ["N", 0.1667, 0.1667, 0.3693], ["N", 0.3333, 0.5, 0.3693], ["N", 0.5, 0.8333, 0.3693], ["N", 0.5, 0.3333, 0.3693], ["N", 0.6667, 0.6667, 0.3693], ["N", 0.8333, 1.0, 0.3693], ["N", 0.6667, 0.1667, 0.3693], ["N", 0.8333, 0.5, 0.3693], ["N", 0.0, 0.8333, 0.3693], ["N", 1.0, 0.3333, 0.3693], ["H", 0.3333, 1.0, 0.3472], ["H", 0.1667, 0.1667, 0.3472], ["H", 0.3333, 0.5, 0.3472], ["H", 0.5, 0.8333, 0.3472], ["H", 0.6667, 0.6667, 0.3472], ["H", 0.6667, 0.1667, 0.3472], ["H", 0.8333, 0.5, 0.3472], ["H", 0.0, 0.8333, 0.3472], ["H", 1.0, 0.3333, 0.3472], ["Ga", 0.0015, 0.4965, 0.0005], ["Ga", 0.1705, 0.8341, 0.001], ["Ga", 0.0008, 0.9984, 0.9996], ["Ga", 0.1637, 0.3293, 0.9997], ["Ga", 0.3319, 0.6602, 0.9983], ["Ga", 0.3346, 0.1658, 0.0001], ["Ga", 0.5024, 0.4998, 0.001], ["Ga", 0.6665, 0.8294, 0.0009], ["Ga", 0.4998, 0.9961, 0.001], ["Ga", 0.6676, 0.3285, 0.9992], ["Ga", 0.8399, 0.6675, 0.9995], ["Ga", 0.8369, 0.1632, 0.0006], ["N", 0.1682, 0.6658, 0.0132], ["N", 0.3351, 0.9993, 0.0146], ["N", 0.1672, 0.1644, 0.0134], ["N", 0.3325, 0.4964, 0.0138], ["N", 0.4977, 0.8279, 0.0138], ["N", 0.5024, 0.3314, 0.0139], ["N", 0.6725, 0.6655, 0.014], ["N", 0.8343, 0.9964, 0.0143], ["N", 0.6684, 0.1626, 0.0136], ["N", 0.8341, 0.4981, 0.0131], ["N", 0.0038, 0.833, 0.0141], ["N", 0.9994, 0.3307, 0.0149], ["Ga", 0.1673, 0.6666, 0.056], ["Ga", 0.3335, 0.0002, 0.0566], ["Ga", 0.1668, 0.1666, 0.0559], ["Ga", 0.3329, 0.4997, 0.056], ["Ga", 0.4993, 0.8322, 0.0561], ["Ga", 0.5005, 0.3331, 0.0561], ["Ga", 0.6678, 0.6666, 0.0563], ["Ga", 0.8337, 0.9997, 0.0564], ["Ga", 0.6672, 0.1665, 0.0561], ["Ga", 0.8332, 0.4999, 0.0558], ["Ga", 0.0003, 0.8334, 0.0563], ["Ga", 0.0001, 0.333, 0.0566], ["N", 0.0, 0.5, 0.0702], ["N", 0.1667, 0.8333, 0.0702], ["N", 0.0, 0.0, 0.0702], ["N", 0.1667, 0.3333, 0.0702], ["N", 0.3333, 0.6667, 0.0702], ["N", 0.3333, 0.1667, 0.0702], ["N", 0.5, 0.5, 0.0702], ["N", 0.6667, 0.8333, 0.0702], ["N", 0.5, 0.0, 0.0702], ["N", 0.6667, 0.3333, 0.0702], ["N", 0.8333, 0.6667, 0.0702], ["N", 0.8333, 0.1667, 0.0702], ["Ga", 0.0, 0.5, 0.1127], ["Ga", 0.1667, 0.8333, 0.1127], ["Ga", 0.0, 0.0, 0.1127], ["Ga", 0.1667, 0.3333, 0.1127], ["Ga", 0.3333, 0.6667, 0.1127], ["Ga", 0.3333, 0.1667, 0.1127], ["Ga", 0.5, 0.5, 0.1127], ["Ga", 0.6667, 0.8333, 0.1127], ["Ga", 0.5, 0.0, 0.1127], ["Ga", 0.6667, 0.3333, 0.1127], ["Ga", 0.8333, 0.6667, 0.1127], ["Ga", 0.8333, 0.1667, 0.1127], ["N", 0.1667, 0.6667, 0.1265], ["N", 0.3333, 1.0, 0.1265], ["N", 0.1667, 0.1667, 0.1265], ["N", 0.3333, 0.5, 0.1265], ["N", 0.5, 0.8333, 0.1265], ["N", 0.5, 0.3333, 0.1265], ["N", 0.6667, 0.6667, 0.1265], ["N", 0.8333, 1.0, 0.1265], ["N", 0.6667, 0.1667, 0.1265], ["N", 0.8333, 0.5, 0.1265], ["N", 0.0, 0.8333, 0.1265], ["N", 1.0, 0.3333, 0.1265], ["Ga", 0.1667, 0.6667, 0.169], ["Ga", 0.3333, 1.0, 0.169], ["Ga", 0.1667, 0.1667, 0.169], ["Ga", 0.3333, 0.5, 0.169], ["Ga", 0.5, 0.8333, 0.169], ["Ga", 0.5, 0.3333, 0.169], ["Ga", 0.6667, 0.6667, 0.169], ["Ga", 0.8333, 1.0, 0.169], ["Ga", 0.6667, 0.1667, 0.169], ["Ga", 0.8333, 0.5, 0.169], ["Ga", 0.0, 0.8333, 0.169], ["Ga", 1.0, 0.3333, 0.169], ["N", 0.0, 0.5, 0.1829], ["N", 0.1667, 0.8333, 0.1829], ["N", 0.0, 0.0, 0.1829], ["N", 0.1667, 0.3333, 0.1829], ["N", 0.3333, 0.6667, 0.1829], ["N", 0.3333, 0.1667, 0.1829], ["N", 0.5, 0.5, 0.1829], ["N", 0.6667, 0.8333, 0.1829], ["N", 0.5, 0.0, 0.1829], ["N", 0.6667, 0.3333, 0.1829], ["N", 0.8333, 0.6667, 0.1829], ["N", 0.8333, 0.1667, 0.1829], ["Ga", 0.0, 0.5, 0.2253], ["Ga", 0.1667, 0.8333, 0.2253], ["Ga", 0.0, 0.0, 0.2253], ["Ga", 0.1667, 0.3333, 0.2253], ["Ga", 0.3333, 0.6667, 0.2253], ["Ga", 0.3333, 0.1667, 0.2253], ["Ga", 0.5, 0.5, 0.2253], ["Ga", 0.6667, 0.8333, 0.2253], ["Ga", 0.5, 0.0, 0.2253], ["Ga", 0.6667, 0.3333, 0.2253], ["Ga", 0.8333, 0.6667, 0.2253], ["Ga", 0.8333, 0.1667, 0.2253], ["N", 0.1667, 0.6667, 0.2392], ["N", 0.3333, 1.0, 0.2392], ["N", 0.1667, 0.1667, 0.2392], ["N", 0.3333, 0.5, 0.2392], ["N", 0.5, 0.8333, 0.2392], ["N", 0.5, 0.3333, 0.2392], ["N", 0.6667, 0.6667, 0.2392], ["N", 0.8333, 1.0, 0.2392], ["N", 0.6667, 0.1667, 0.2392], ["N", 0.8333, 0.5, 0.2392], ["N", 0.0, 0.8333, 0.2392], ["N", 1.0, 0.3333, 0.2392], ["H", 0.3333, 1.0, 0.2613], ["H", 0.1667, 0.1667, 0.2613], ["H", 0.3333, 0.5, 0.2613], ["H", 0.5, 0.8333, 0.2613], ["H", 0.6667, 0.6667, 0.2613], ["H", 0.6667, 0.1667, 0.2613], ["H", 0.8333, 0.5, 0.2613], ["H", 0.0, 0.8333, 0.2613], ["H", 1.0, 0.3333, 0.2613], ["O", 0.5548, 0.0926, 0.8514], ["O", 0.0033, 0.4858, 0.9605], ["Mg", 0.6089, 0.9101, 0.8296], ["O", 0.5105, 0.6484, 0.9091], ["Al", 0.64, 0.144, 0.6611], ["O", 0.8602, 0.6942, 0.6498], ["O", 0.8457, 0.4137, 0.8545], ["Al", 0.5251, 0.663, 0.6606], ["Mg", 0.9638, 0.4113, 0.8871], ["O", 0.9016, 0.5189, 0.7887], ["O", 0.1346, 0.4317, 0.9108], ["O", 0.2916, 0.7727, 0.906], ["Al", 0.9973, 0.3328, 0.9424], ["O", 0.0227, 0.0257, 0.8626], ["O", 0.9334, 0.1564, 0.699], ["Al", 0.2604, 0.5143, 0.6757], ["Al", 0.9401, 0.8749, 0.8851], ["O", 0.0497, 0.5483, 0.7426], ["Mg", 0.1609, 0.3355, 0.875], ["O", 0.6349, 0.4791, 0.6948], ["Mg", 0.0562, 0.1406, 0.728], ["Al", 0.8304, 0.6315, 0.7795], ["Al", 0.1706, 0.5663, 0.7688], ["O", 0.4268, 0.9953, 0.7959], ["O", 0.6264, 0.9726, 0.913], ["Mg", 0.4938, 0.0608, 0.7222], ["Mg", 0.157, 0.6335, 0.9341], ["O", 0.8682, 0.6846, 0.9582], ["Mg", 0.0086, 0.9341, 0.7784], ["Mg", 0.6489, 0.838, 0.8864], ["Mg", 0.5135, 0.3425, 0.9437], ["Al", 0.8003, 0.8374, 0.7365], ["Mg", 0.7741, 0.7135, 0.8334], ["O", 0.1795, 0.8806, 0.6489], ["O", 0.9811, 0.5855, 0.9063], ["Mg", 0.4725, 0.7364, 0.7275], ["O", 0.243, 0.9878, 0.8378], ["O", 0.3695, 0.4326, 0.8009], ["O", 0.7853, 0.1364, 0.6474], ["Mg", 0.137, 0.8896, 0.7248], ["Al", 0.526, 0.3597, 0.6672], ["Mg", 0.4949, 0.8205, 0.9412], ["O", 0.2295, 0.7255, 0.7876], ["Al", 0.3056, 0.419, 0.7356], ["Mg", 0.1078, 0.7443, 0.882], ["Al", 0.9124, 0.0772, 0.8413], ["O", 0.2792, 0.2459, 0.8612], ["O", 0.2247, 0.3713, 0.7015], ["O", 0.9548, 0.2334, 0.8619], ["Mg", 0.1068, 0.2075, 0.6724], ["Al", 0.537, 0.5093, 0.8962], ["O", 0.178, 0.8572, 0.9591], ["Al", 0.371, 0.1007, 0.775], ["Mg", 0.8367, 0.4816, 0.9374], ["O", 0.4566, 0.2368, 0.6977], ["Al", 0.1876, 0.327, 0.7939], ["O", 0.6315, 0.7609, 0.7489], ["O", 0.1684, 0.3759, 0.6483], ["O", 0.6628, 0.1324, 0.6985], ["O", 0.4825, 0.7689, 0.8015], ["O", 0.7651, 0.8921, 0.8483], ["O", 0.8495, 0.3057, 0.919], ["O", 0.4038, 0.0729, 0.91], ["Mg", 0.4646, 0.9553, 0.887], ["Al", 0.5642, 0.3697, 0.7262], ["Mg", 0.3084, 0.1695, 0.8977], ["O", 0.9853, 0.9741, 0.9599], ["O", 0.8349, 0.255, 0.7496], ["O", 0.5975, 0.5309, 0.8606], ["O", 0.9056, 0.0069, 0.7553], ["O", 0.3439, 0.2026, 0.6503], ["Mg", 0.8176, 0.985, 0.6709], ["O", 0.6686, 0.3193, 0.9591], ["Al", 0.8662, 0.4306, 0.7532], ["O", 0.5133, 0.5022, 0.6472], ["O", 0.8526, 0.1602, 0.9602], ["Mg", 0.1314, 0.7985, 0.815], ["Mg", 0.3505, 0.6509, 0.8865], ["O", 0.01, 0.7228, 0.701], ["Al", 0.3459, 0.0067, 0.9451], ["O", 0.1403, 0.6695, 0.8441], ["O", 0.1975, 0.9895, 0.7645], ["O", 0.1705, 0.2818, 0.7571], ["Mg", 0.806, 0.6478, 0.6905], ["Mg", 0.0113, 0.8693, 0.6685], ["Al", 0.4071, 0.8442, 0.779], ["O", 0.9046, 0.7276, 0.8653], ["O", 0.4581, 0.8914, 0.7437], ["O", 0.4839, 0.9862, 0.9605], ["O", 0.1847, 0.6182, 0.6852], ["O", 0.0858, 0.1521, 0.8134], ["O", 0.1154, 0.4413, 0.7981], ["Mg", 0.3246, 0.4709, 0.9406], ["Mg", 0.9897, 0.4988, 0.8235], ["O", 0.2973, 0.5096, 0.8564], ["Mg", 0.8209, 0.9803, 0.9413], ["O", 0.6602, 0.8235, 0.9612], ["O", 0.44, 0.6241, 0.6937], ["O", 0.4785, 0.8096, 0.8616], ["O", 0.146, 0.3322, 0.9604], ["Al", 0.1721, 0.1003, 0.84], ["O", 0.508, 0.5038, 0.9615], ["Mg", 0.6837, 0.6737, 0.9406], ["Mg", 0.6817, 0.152, 0.9371], ["O", 0.3907, 0.361, 0.9122], ["O", 0.3533, 0.1585, 0.9604], ["O", 0.8254, 0.8421, 0.6988], ["O", 0.809, 0.85, 0.91], ["O", 0.3155, 0.9546, 0.7006], ["O", 0.9464, 0.7806, 0.8064], ["O", 0.6689, 0.5912, 0.7976], ["O", 0.3266, 0.6507, 0.958], ["Al", 0.8393, 0.2389, 0.7099], ["O", 0.8962, 0.7627, 0.7516], ["O", 0.6621, 0.8216, 0.6484], ["O", 0.4642, 0.4312, 0.7456], ["Mg", 0.83, 0.113, 0.7745], ["O", 0.9934, 0.0264, 0.6488], ["O", 0.7207, 0.4583, 0.7505], ["O", 0.485, 0.9943, 0.6489], ["O", 0.3683, 0.6585, 0.646], ["Al", 0.4268, 0.0825, 0.8282], ["Mg", 0.5164, 0.6268, 0.7791], ["Mg", 0.7966, 0.5363, 0.8781], ["O", 0.3217, 0.5762, 0.7521], ["O", 0.7885, 0.0953, 0.8162], ["Al", 0.0182, 0.8475, 0.9444], ["Al", 0.0346, 0.5779, 0.7045], ["Mg", 0.7614, 0.216, 0.8474], ["Mg", 0.3005, 0.8219, 0.6693], ["Mg", 0.5322, 0.3927, 0.7835], ["O", 0.4982, 0.2036, 0.7503], ["O", 0.633, 0.2974, 0.6483], ["O", 0.6773, 0.5076, 0.9152], ["O", 0.1413, 0.0573, 0.6991], ["Al", 0.3038, 0.0923, 0.6827], ["O", 0.4233, 0.2155, 0.8069], ["Mg", 0.3113, 0.6599, 0.8297], ["O", 0.8864, 0.4119, 0.7022], ["O", 0.0797, 0.8959, 0.9082], ["Mg", 0.4138, 0.4323, 0.841]]}, "definitions": "The barrier for holes is the channel's valence edge less the insulator's, and that for electrons is the insulator's conduction edge less the channel's. By our own rule, the glass's valence edge passes over one filled level for every 20 anions, which in oxides usually puts it 0.2 to 0.7 eV under the highest, and with nitrogen can put it further. Its conduction edge passes over up to as many empty levels that are spread over fewer than ten atoms.", "run_times": ["r²SCAN and HSE06 on the channel's crystal (4 atoms): 11 s on 16 vCPUs (Intel Xeon).", "melt, quench and vibrations of the glass with PET-MAD, 6 runs (132 atoms): 1,480 to 3,333 s each on 4 vCPUs (AMD EPYC, Intel Xeon).", "r²SCAN relaxation of the glass in the DFT code, 6 runs (132 atoms): 103 to 296 s each on 16 vCPUs (AMD EPYC).", "levels of the glass in the DFT code, once with HSE06 and twice with dielectric-dependent PBE0, 6 runs (132 atoms): 271 to 443 s each on 16 vCPUs (AMD EPYC).", "melt and quench of the insulator on the channel with PET-MAD, 10 runs (309 atoms): 927 to 2,450 s each on 16 vCPUs (AMD EPYC, Intel Xeon).", "r²SCAN relaxation of the stack in the DFT code, 10 runs (399 atoms): 358 to 1,023 s each on 16 vCPUs (AMD EPYC, Intel Xeon)."]}